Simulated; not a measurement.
{"formula": "Ag3Ni3TeO8", "space_group": "C2/m", "property": "band gap", "method": {"name": "HSE06, without phonons or spin–orbit coupling", "program": "dft", "known_error": "In our tests HSE06 left no gap in two magnets that are measured to have one of about 1 eV or more."}, "notes": ["The calculation keeps the crystal's symmetry, so it could miss a gap that needs orbitals or charges to order, or atoms to pair.", "The remaining notes are on the crystal's structure and ground state.", "r²SCAN+U can choose the wrong magnetic order, or give one to a crystal that really has none."], "caution": "Some of these results are doubtful; see the notes after them.", "structure": {"cell": {"a": 10.393, "b": 6.054, "c": 7.296, "beta": 121.8}, "sites": [["Ag", "2a", 0, 0, 0], ["Ag", "4e", 0.25, 0.25, 0], ["Ni", "2c", 0, 0, 0.5], ["Ni", "4f", 0.25, 0.25, 0.5], ["Te", "2d", 0, 0.5, 0.5], ["O", "4i", 0.1098, 0, 0.3374], ["O", "4i", 0.406, 0, 0.6648], ["O", "8j", 0.1409, 0.2612, 0.6672]], "relaxed_in": "r²SCAN+U (U = 2.4 eV on Ni)", "starting_structure": "a calculated one from the Alexandria database"}, "values": {"band_gap_eV": 0.0, "sizes_of_the_largest_moments_within_atomic_spheres_μB": {"Ni": 1.71, "O": 0.18}}, "ground_state": {"method": "r²SCAN+U", "program": "dft", "energy_above_hull_meV_per_atom": 24, "band_gap_eV": 0.0, "band_gap_with_spin_orbit_eV": 0.0, "magnetic_order": "ferrimagnetic", "kind_of_order_is_decided_in_this_method": false}, "notes_on_the_results": {"notes": ["It isn't counted as a half-metal in HSE06: the minority spin has a gap of 2.13 eV, but the Fermi level lies at or beyond its lower edge.", "HSE06's run for the gap ends with other moments than the ground state's: the net moment per formula unit goes from 1.32 to 1.00 μB.", "The remaining notes are on the crystal's structure and ground state.", "The magnetic order is undecided, since the lowest states are too close to rank with confidence.", "The ground state's Fermi level lies about 0.4 eV below a gap of about 1.0 eV, with 1 hole between them for every 15 atoms.", "The crystal comes out as a metal with its U, which suits insulators: a U favours moments, and an order of charges or orbitals that would open a gap can be missed."]}, "run_times": {"this_property": ["HSE06 single point with band energies, 2 runs (15 atoms, 84 k-points, bands at 8 k-points, spin-polarised): 83 to 86 s each on 16 vCPUs (AMD EPYC).", "PBEsol+U single point, 2 runs (15 atoms, 16 k-points, spin-polarised): 10 s each on 4 vCPUs (AMD EPYC).", "PBEsol+U search for the lowest filling of the orbitals (15 atoms, 16 k-points, spin-polarised, light settings): 10 s on 4 vCPUs (AMD EPYC).", "Together these used 47 vCPU-minutes."]}}